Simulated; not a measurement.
{"formula": "MgMnV4O12", "space_group": "C2", "property": "band gap and magnetic moments under pressure", "method": {"name": "r²SCAN+U (U = 1.7 eV on Mn and 1 eV on V), from cells of slightly less and more volume with the shape and atoms relaxed, at 0 K", "program": "dft", "known_error": "In our tests of r²SCAN on nine mostly stiff crystals without moments, the gap's dE/d ln V was on average 1.0 eV from the measured one and its dE/dP 7 meV per GPa, though a soft crystal's error per GPa can be many times that, and those tests say nothing of a magnet's slopes."}, "notes": ["The remaining notes are on the crystal's structure and ground state.", "In our tests on oxides of divalent Mn or Ni, the gap in r²SCAN with a U was mostly too narrow, by up to 1.8 eV.", "r²SCAN+U can choose the wrong magnetic order, or give one to a crystal that really has none."], "caution": "Some of these results are doubtful; see the notes after them.", "structure": {"cell": {"a": 10.678, "b": 8.428, "c": 5.832, "beta": 112.27}, "sites": [["Mg", "2a", 0, -0.0043, 0], ["Mn", "2b", 0, 0.1985, 0.5], ["V", "4c", 0.203, 0.8515, 0.4601], ["V", "4c", 0.2067, 0.6549, 0.9693], ["O", "4c", 0.122, 0.1315, 0.8912], ["O", "4c", 0.1248, 0.0293, 0.4031], ["O", "4c", 0.1332, 0.3661, 0.4525], ["O", "4c", 0.1361, 0.7798, 0.1471], ["O", "4c", 0.143, 0.4827, 0.9453], ["O", "4c", 0.1536, 0.7406, 0.6678]], "relaxed_in": "r²SCAN+U (U = 1.7 eV on Mn and 1 eV on V)", "starting_structure": "a calculated one from the Materials Project"}, "values": {"gap_slope_with_pressure_meV_per_GPa": null, "gap_slope_with_log_volume_eV": null, "least_direct_gap_slope_with_log_volume_eV": null, "log_moment_slope_with_log_volume": -0.09, "hydrostatic_bulk_modulus_GPa": 42.0}, "ground_state": {"method": "r²SCAN+U", "program": "dft", "energy_above_hull_meV_per_atom": 81, "band_gap_eV": 1.99, "magnetic_order": "ferromagnetic", "kind_of_order_is_decided_in_this_method": false}, "notes_on_the_results": {"notes": ["With 2% less and more volume (steps of 0.02 in ln V), and the shape and atoms relaxed, in the same magnetic order, the pressure changes by +0.88 and −0.80 GPa, which is a bulk modulus of 42.0 GPa. Each 1% of volume changes a by 0.26%, b by 0.67% and c by 0.08%, and the angles too.", "The r²SCAN+U gap changes by −82 meV when squeezed and by +94 meV when stretched. Those make no single slope. The squeezed side alone gives a dE/d ln V of 4.08 eV and the stretched side 4.70, and neither counts as a result.", "The least direct gap changes by −78 meV when squeezed and by +90 meV when stretched. Those make no single slope. The squeezed side alone gives a dE/d ln V of 3.92 eV and the stretched side 4.48, and neither counts as a result.", "The integral of the spin density's size, which is 0.29 μB per atom, changes by +0.17% when squeezed and by −0.18% when stretched, so d ln m/d ln V is −0.09. The net moment doesn't change.", "The remaining notes are on the crystal's structure and ground state.", "Another structure of this formula, one from the Materials Project in space group C2 too but with its atoms arranged differently, lies 81 meV per atom below the crystal.", "The magnetic order is undecided, since the lowest states are too close to rank with confidence."]}, "run_times": {"this_property": ["r²SCAN+U relaxation in a fixed cell, 9 runs (18 atoms, 175 k-points, spin-polarised): from 58 s (2 steps) to 2.7 min (6 steps) on 16 vCPUs (Intel Xeon), summing to 17 min.", "r²SCAN+U single point with band energies, 3 runs (18 atoms, 175 k-points, bands at 62 k-points, spin-polarised): 38 to 50 s each on 16 vCPUs (Intel Xeon), summing to 2.3 min.", "Together these used 5.0 vCPU-hours."]}}